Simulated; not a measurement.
{"formula": "BaCaAl4O8", "space_group": "Imm2", "property": "phonon spectrum", "method": {"name": "harmonic phonons by finite displacements in r²SCAN", "program": "The DFT code for the forces and phonopy 4.13 for the interpolation, with our own scripts for the force constants and sums", "known_error": "In our tests of r²SCAN on insulators without moments, the highest optical frequency at Γ, without any longitudinal shift, was typically 1.3% from the measured one (91 crystals) and the entropy at 298 K 1.2% (62), with nine in ten within about 6 and 4%, but one soft polar mode was 30% too low."}, "notes": ["The force constants are from frozen waves at 10 distinct wavevectors, on a superlattice that is at least 16 Å across.", "The LO–TO splitting is from Born charges and ε∞ found by perturbation theory with r²SCAN.", "The optical frequencies at Γ are without the shift of the longitudinal modes.", "The sums over the modes are given whether or not the crystal survives to each temperature, and leave out anharmonicity and thermal expansion.", "An instability between the calculated wavevectors could be missed, as could a weak one to a uniform strain.", "The Debye temperature is that of a Debye spectrum with the same mean frequency, and can lie far from the usual one, which rests on the sound waves.", "The dispersion's lines are in the reciprocal axes of the conventional cell, and run from Γ up to the wave that doubles the primitive cell. A point with * is interpolated, which is least sure for the lowest branches, and can make a real mode imaginary. At ζ = 0 the longitudinal modes have their shift for that direction.", "Wavevectors q are in the reciprocal axes of the conventional cell. After ≡ comes the shortest equivalent one.", "The remaining notes are on the crystal's structure and ground state.", "The gap in r²SCAN is typically 20 to 30% too narrow, by our tests."], "structure": {"cell": {"a": 8.147, "b": 9.03, "c": 5}, "sites": [["Ba", "2a", 0, 0, 0], ["Ca", "2b", 0, 0.5, 0.4321], ["Al", "8e", 0.2047, 0.333, 0.9572], ["O", "4c", 0.2046, 0, 0.5592], ["O", "4d", 0, 0.3304, 0.0639], ["O", "8e", 0.2077, 0.3253, 0.6048]], "relaxed_in": "r²SCAN", "starting_structure": "a calculated one, made by putting other elements into a structure from the Materials Project or the Crystallography Open Database and relaxing it with the learned potential PET-OMat"}, "values": {"has_imaginary_modes": false, "highest_frequency_cm-1": 953, "optical_frequencies_at_gamma_cm-1": [85, 106, 113, 155, 167, 191, 208, 218, 229, 231, 256, 264, 276, 281, 312, 327, 358, 361, 375, 378, 445, 456, 464, 490, 539, 580, 617, 627, 664, 676, 677, 782, 786, 793, 798, 802, 814, 885, 898], "highest_longitudinal_frequency_at_gamma_cm-1": 953, "frequencies_at_zone_boundary_cm-1": {"q = (0, 1/2, 1/2)": [65, 88, 95, 121, 128, 145, 151, 162, 172, 174, 208, 212, 237, 260, 262, 279, 286, 305, 324, 349, 357, 372, 398, 399, 433, 452, 491, 529, 566, 641, 668, 688, 690, 723, 783, 790, 796, 812, 841, 856, 880, 897], "q = (0, 0, 1) ≡ (0, 1, 0)": [65, 75, 94, 105, 105, 138, 159, 163, 179, 191, 208, 208, 217, 254, 268, 274, 291, 343, 355, 360, 374, 386, 389, 430, 438, 452, 482, 520, 580, 595, 652, 653, 707, 723, 760, 786, 790, 795, 856, 863, 865, 918], "q = (1/2, 1/2, 0)": [66, 84, 108, 112, 121, 133, 133, 156, 179, 180, 208, 225, 229, 238, 264, 277, 308, 325, 334, 336, 379, 402, 406, 427, 447, 452, 517, 521, 578, 600, 664, 666, 679, 691, 787, 787, 793, 795, 823, 837, 897, 934], "q = (1/2, 0, 1/2)": [69, 85, 88, 123, 125, 140, 151, 172, 180, 188, 208, 211, 225, 229, 252, 270, 289, 300, 337, 337, 378, 378, 408, 416, 424, 452, 492, 511, 595, 624, 657, 658, 721, 735, 782, 786, 801, 813, 833, 842, 882, 908]}, "dispersion_cm-1": {"(ζ, 0, 0)": {"ζ = 0": [0, 0, 0, 85, 106, 133, 167, 178, 191, 208, 218, 229, 252, 256, 264, 276, 281, 317, 327, 358, 361, 378, 378, 456, 464, 482, 490, 539, 580, 617, 650, 664, 676, 687, 782, 786, 793, 802, 814, 816, 898, 953], "ζ = 1/2*": [62, 64, 88, 111, 115, 125, 150, 163, 172, 175, 206, 229, 230, 242, 281, 285, 314, 320, 326, 353, 358, 400, 400, 428, 440, 471, 512, 516, 587, 592, 658, 663, 687, 700, 772, 784, 792, 798, 829, 839, 891, 938], "ζ = 1": [65, 75, 94, 105, 105, 138, 159, 163, 179, 191, 208, 208, 217, 254, 268, 274, 291, 343, 355, 360, 374, 386, 389, 430, 438, 452, 482, 520, 580, 595, 652, 653, 707, 723, 760, 786, 790, 795, 856, 863, 865, 918]}, "(0, ζ, 0)": {"ζ = 0": [0, 0, 0, 85, 113, 118, 155, 167, 198, 218, 229, 231, 249, 256, 265, 276, 281, 312, 327, 358, 366, 375, 378, 445, 464, 490, 493, 539, 580, 617, 627, 676, 677, 682, 782, 792, 793, 798, 814, 885, 898, 908], "ζ = 1/2*": [58, 61, 97, 105, 107, 138, 139, 159, 185, 205, 219, 228, 237, 244, 255, 270, 296, 312, 343, 359, 372, 384, 406, 439, 443, 458, 493, 531, 575, 608, 639, 666, 695, 700, 780, 785, 790, 807, 817, 871, 893, 912], "ζ = 1": [65, 75, 94, 105, 105, 138, 159, 163, 179, 191, 208, 208, 217, 254, 268, 274, 291, 343, 355, 360, 374, 386, 389, 430, 438, 452, 482, 520, 580, 595, 652, 653, 707, 723, 760, 786, 790, 795, 856, 863, 865, 918]}, "(0, 0, ζ)": {"ζ = 0": [0, 0, 0, 98, 106, 113, 155, 190, 191, 208, 218, 231, 245, 256, 264, 276, 288, 312, 327, 361, 363, 375, 383, 445, 456, 480, 494, 539, 580, 627, 637, 664, 677, 706, 782, 786, 798, 802, 814, 885, 889, 898], "ζ = 1/2*": [68, 85, 87, 125, 130, 145, 158, 164, 174, 196, 197, 212, 213, 231, 259, 266, 292, 314, 340, 355, 355, 372, 399, 414, 414, 461, 504, 515, 575, 620, 663, 674, 704, 750, 781, 787, 799, 809, 838, 851, 879, 898], "ζ = 1": [65, 75, 94, 105, 105, 138, 159, 163, 179, 191, 208, 208, 217, 254, 268, 274, 291, 343, 355, 360, 374, 386, 389, 430, 438, 452, 482, 520, 580, 595, 652, 653, 707, 723, 760, 786, 790, 795, 856, 863, 865, 918]}}, "density_of_states": {"bin_width_cm-1": 50, "percent_of_modes": [0, 7, 8, 9, 9, 7, 7, 6, 7, 4, 3, 3, 3, 6, 3, 7, 6, 4, 2]}, "mean_frequency_cm-1": 430, "mean_frequency_by_element_cm-1": {"Ba": 93, "Ca": 202, "Al": 490, "O": 471}, "debye_temperature_of_the_mean_frequency_K": 826, "widest_gap_cm-1": 0, "zero_point_energy_meV_per_atom": 80.0, "vibrational_free_energy_meV_per_atom": {"50 K": 80, "100 K": 79, "200 K": 71, "298 K": 56, "600 K": -21, "1000 K": -178}, "vibrational_entropy_J_per_K_mol_atoms": {"50 K": 1.1, "100 K": 4.2, "200 K": 11.1, "298 K": 17.2, "600 K": 31.3, "1000 K": 43.1}, "isochoric_heat_capacity_J_per_K_mol_atoms": {"50 K": 2.6, "100 K": 6.9, "200 K": 13.3, "298 K": 17.3, "600 K": 22.3, "1000 K": 23.9}, "isochoric_specific_heat_at_298_K_J_per_g_K": 0.586, "mean_on_site_force_constant_N_per_m": {"Ba": 88, "Ca": 112, "Al": 474, "O": 270}, "rms_displacement_along_one_axis_at_298_K_Å": {"Ba": 0.092, "Ca": 0.084, "Al": 0.068, "O": 0.088}, "rms_displacement_along_one_axis_at_0_K_Å": {"Ba": 0.039, "Ca": 0.049, "Al": 0.043, "O": 0.057}, "rms_displacement_by_axis_at_298_K_Å": {"Ba": {"a": 0.082, "b": 0.083, "c": 0.108}, "Ca": {"a": 0.089, "b": 0.083, "c": 0.081}, "Al": {"a": 0.071, "b": 0.066, "c": 0.068}, "O": {"a": 0.092, "b": 0.085, "c": 0.087}}}, "ground_state": {"method": "r²SCAN", "program": "dft", "energy_above_hull_meV_per_atom": 0, "magnetic_order": "none"}, "notes_on_the_results": {"notes": ["The zone's boundary is listed only where a wave doubles the cell. The softest mode there has 87% of its kinetic energy on Ba, and moves the atoms mostly along c. Ba moves furthest.", "The spectrum has no gap wider than 6 cm⁻¹."]}, "run_times": {"this_property": ["r²SCAN single point, 25 runs (14 atoms, 96 k-points): 23 to 30 s each on 4 vCPUs (Intel Xeon), summing to 12 min.", "r²SCAN single point, 183 runs: from 6 s (28 atoms, 48 k-points) to 3.0 min (84 atoms, 16 k-points) on 16 vCPUs, summing to 75 min.", "r²SCAN DFPT permittivity and Born charges with their ground state (14 atoms, 45 k-points, further k-points of its own for the field's response): 10 s on 16 vCPUs (AMD EPYC).", "phonopy, phonon spectrum and thermal properties from given force constants (14 atoms): 5 s on 4 vCPUs (AMD EPYC).", "phonopy, phonon density of states from given force constants (14 atoms): 3 s on 4 vCPUs (AMD EPYC).", "phonopy, phonon dispersion from given force constants (14 atoms): 1 s on 4 vCPUs (AMD EPYC).", "Together these used 21 vCPU-hours."]}}